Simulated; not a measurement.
{"formula": "Nb2Mo4Zn3C3", "space_group": "C2/c", "property": "Bader charges", "method": {"name": "r²SCAN, with Bader's analysis of the density", "program": "our DFT code", "known_error": "In our tests on over 100 crystals, our DFT code's and VASP's mean charges of an element differed by 0.01 e in the median, and by about 0.3 e at most, in perchlorates, where our DFT code's match a calculation with all the electrons."}, "notes": ["A Bader charge is not an oxidation state: in a salt it's usually smaller, and in an alloy it also counts how the atoms share the space.", "Our own script averages the atoms' charges, and gives any maximum of the density on a bond between two like atoms of a non-metal or metalloid to those atoms.", "Electrons between the atoms, as in an electride, count as an atom's unless the density has a maximum there."], "values": {"mean_charges_e": {"Nb": 1.34, "Mo": 0.73, "Zn": -0.28, "C": -1.58}, "mean_basin_volumes_Å3": {"Nb": 15.1, "Mo": 14.2, "Zn": 15.6, "C": 9.5}}, "structure": {"cell": {"a": 9.137, "b": 5.28, "c": 13.813, "beta": 102.97}, "sites": [["Nb", "8f", 0.0504, 0.0845, 0.8989], ["Mo", "8f", 0.1107, 0.4174, 0.0818], ["Mo", "8f", 0.2221, 0.4156, 0.4184], ["Zn", "4e", 0, 0.4352, 0.25], ["Zn", "8f", 0.239, 0.1549, 0.2491], ["C", "4c", 0.25, 0.25, 0], ["C", "8f", 0.0799, 0.2405, 0.5]], "relaxed_in": "r²SCAN", "starting_structure": "a calculated one from the Open Quantum Materials Database"}, "ground_state": {"method": "r²SCAN", "program": "our DFT code", "energy_above_hull_meV_per_atom": 95, "magnetic_order": "none"}, "run_times": {"this_property": ["Our DFT code, r²SCAN single point with Bader charges (24 atoms, 300 k-points): 29 s on 16 vCPUs (AMD EPYC)."]}}